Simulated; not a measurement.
{"formula": "La6Al2Sn", "space_group": "Immm", "property": "Mössbauer parameters", "of": {"nucleus": "119Sn"}, "method": {"name": "r²SCAN", "program": "dft", "known_error": "In our tests its isomer shifts missed 27 measured ones by 0.12 mm/s on average, and its splittings were typically a quarter off, and too large for tin(II)."}, "notes": ["The parameters are for atoms at rest. Velocities are for the γ ray of 23.87 keV. The splitting has the sign of eQVzz, for the excited level's tabulated quadrupole moment Q of −132 mb (Stone, IAEA, INDC(NDS)-0833, 2021). A site's number counts its element's sites in the structure's order.", "The hyperfine field rests on the calculated magnetic order, leaves out its orbital and dipolar parts, and isn't given as a value. At Sb in Pd₂MnSb it was 15% too large (Phys. Rev. C 13, OSTI 7362589).", "The isomer shift is against CaSnO₃ or SnO₂, from the density at the nucleus by a straight line that is fitted to the measured shifts of 27 sites. How well it ranks similar crystals hasn't been tested.", "Spin–orbit coupling is left out, which can move the gradients at and beside Sn. In our tests it moved some heavy elements' by next to nothing, and Bi's in Bi₂Se₃ by over half.", "The gradients are those of the magnetic state, whose order, uneven filling of the orbitals or slight distortion can give a site a gradient or an asymmetry that the structure's symmetry forbids.", "Where the asymmetry is near 1, the signs and Vzz's axis say little."], "caution": "The crystal's structure or ground state is in some doubt; see the notes after the results.", "values": {"sites": {"Sn1": {"isomer_shift_mm_per_s": 1.95, "quadrupole_splitting_mm_per_s": -0.42, "Vzz_1e21_V_per_m2": 4.56, "asymmetry": 0.89, "Vzz_axis": "along c", "contact_hyperfine_field_T": null}, "Sn2": {"isomer_shift_mm_per_s": 1.83, "quadrupole_splitting_mm_per_s": -0.73, "Vzz_1e21_V_per_m2": 8.14, "asymmetry": 0.71, "Vzz_axis": "along a", "contact_hyperfine_field_T": null}}, "mean_isomer_shift_mm_per_s": 1.89}, "structure": {"cell": {"a": 10.454, "b": 10.28, "c": 11.128}, "sites": [["La", "8l", 0, 0.2114, 0.1746], ["La", "8m", 0.2987, 0, 0.2412], ["La", "8n", 0.318, 0.2735, 0], ["Al", "4e", 0.1298, 0, 0], ["Al", "4i", 0, 0, 0.3816], ["Sn", "2b", 0, 0.5, 0.5], ["Sn", "2d", 0.5, 0, 0.5]], "relaxed_in": "r²SCAN", "starting_structure": "a calculated one from the Alexandria database"}, "ground_state": {"method": "r²SCAN", "program": "dft", "energy_above_hull_meV_per_atom": 72, "magnetic_order": "ferromagnetic", "kind_of_order_is_decided_in_this_method": false}, "notes_on_the_results": {"notes": ["At Sn1 the calculation gives a contact hyperfine field of +3.3 T, counted as positive along the crystal's net spin moment.", "At Sn2 the calculation gives a contact hyperfine field of −5.1 T, counted as positive along the crystal's net spin moment.", "By Löwdin's projections, Sn1's valence shell holds 1.40 s and 3.02 p electrons, of which the p orbital along the axis of Vzz holds 1.01 electrons, and the two across it 1.00 each on average; Sn2's valence shell holds 1.43 s and 3.22 p electrons, of which the p orbital along the axis of Vzz holds 1.05 electrons, and the two across it 1.08 each on average. These counts move charge from anions to cations, so they compare only between sites with like neighbours, and to about 0.03 electron. In our tests an imbalance of under 0.2 electron followed the gradient poorly. In a few test crystals an s electron was worth about +3.6 mm/s of shift, and a p electron −0.4.", "The remaining notes are on the crystal's structure and ground state.", "The magnetic order is undecided, since the lowest states are too close to rank with confidence. DFT often gives a metal weak moments that the real one lacks, so this one's may not be real."]}, "run_times": {"this_property": ["r²SCAN single point with electric field gradients, 2 runs (18 atoms, spin-polarised): 2.1 min (192 k-points) and 3.4 min (7×7×7 k-mesh) on 16 vCPUs (Intel Xeon).", "r²SCAN single point (18 atoms, 192 k-points, spin-polarised): 2.8 min on 16 vCPUs (Intel Xeon).", "Together these used 2.2 vCPU-hours."]}}